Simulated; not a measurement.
{"formula": "BaCaMgAsP", "space_group": "Cmc2_1", "property": "point defect", "of": {"defect": "Mg vacancy"}, "method": {"name": "r²SCAN+rVV10 supercell at one k-point, searched from several starting structures in PBEsol, corrected for its size, and set against HSE06's band edges", "program": "VASP 6.6.1, with our DFT code for the band edges and the permittivity, and pydefect 0.10.1 for the correction"}, "notes": ["Charges from +4 to −2 were calculated, in a supercell of 50 atoms whose images lie 11.3 Å apart. There, at one mean-value k-point, away from Γ, VASP relaxed 30 defect structures with PBEsol, and then, with r²SCAN+rVV10, the best at each charge that the defect held. A relaxation stops, often at its first step in the second functional, once it is predicted to gain under 4 meV more in the first or 8 meV in the second, and that gain is counted. One that runs out of steps may have up to 50 meV left. The size correction (after Kumagai and Oba) uses a static permittivity of 14.7 to 17.4 by axis."], "caution": "Some of these results are doubtful; see the notes after them.", "values": {"host_band_gap_eV": 1.31, "stable_charges": [4, 3, -2], "further_charges_may_be_stable": true, "transition_levels": [{"charges": "+4/+3", "above_valence_band_eV": 0.01, "below_conduction_band_eV": 1.3}, {"charges": "+3/-2", "above_valence_band_eV": 0.1, "below_conduction_band_eV": 1.21}], "formation_energy_with_fermi_level_at_valence_band_top_eV": {"+4": 2.16, "+3": 2.17, "+2": 2.3, "+1": 2.76, "-2": 2.67}, "formation_energy_with_fermi_level_in_mid_gap_eV": 1.36, "growth_for_these_energies": {"favours_the_defect": "most", "chemical_potentials_from_elements_at_0_K_eV": {"Mg": -1.28}, "in_equilibrium_with": ["solid BaCaMgAs₂ from OQMD", "solid BaCaMgP₂ from OQMD", "solid Ba₅As₄ (structure by analogy)", "solid Ba₃P₄ from the Materials Project", "solid CaP from the Materials Project"]}, "opposite_growth": {"chemical_potentials_from_elements_at_0_K_eV": {"Mg": 0.0}, "in_equilibrium_with": ["elemental Mg"], "adds_to_formation_energy_eV": 1.28}, "unpaired_electrons": {"+4": 0, "+3": 1, "-2": 0}}, "structure": {"cell": {"a": 4.394, "b": 17.381, "c": 7.118}, "sites": [["Ba", "4a", 0, 0.2018, 0], ["Ca", "4a", 0, 0.0287, 0.309], ["Mg", "4a", 0, 0.4066, 0.1412], ["As", "4a", 0, 0.4443, 0.5171], ["P", "4a", 0, 0.1613, 0.5511]], "relaxed_in": "r²SCAN+rVV10", "starting_structure": "a calculated one from the Open Quantum Materials Database"}, "ground_state": {"method": "r²SCAN+rVV10", "program": "our DFT code", "energy_above_hull_meV_per_atom": 4, "magnetic_order": "none"}, "notes_on_the_results": {"notes": ["Aligned by the mean electrostatic potential, HSE06's valence-band top lies 0.21 eV below r²SCAN+rVV10's, and its conduction-band bottom 0.11 eV above r²SCAN+rVV10's, whose gap is 1.00 eV with the supercell's settings. Unless it is said below, a deep level stays put while those edges move, so its depth changes by that edge's shift.", "The level (+3/−2) takes more than one electron at once (negative U), and there the charge +2 lies 0.03 eV higher, +1 lies 0.39 eV higher, 0 lies 0.09 eV higher by a hydrogen-like estimate and −1 lies 0.01 eV higher by a hydrogen-like estimate.", "At a charge of −2, its 2 nearest P (at first 2.57 Å away) move about 0.2 Å outwards, and its 2 nearest As (at first 2.75 Å away) move about 0.2 Å outwards. At a charge of +3, with one unpaired electron and 74% of the atoms' spin on two P and two As, one As atom nearby moves 2.7 Å, into the empty site, and then has 2 P at 2.48 to 2.58 Å and 1 As at 2.71 Å. At a charge of +4, one As atom nearby moves 2.6 Å, into the empty site, and then has 2 P at 2.38 to 2.42 Å and 1 As at 2.62 Å.", "At a charge of 0 it or the atoms near it can rearrange, but the best such structure that was found misses being stable by 0.19 eV where it comes nearest: its 2 nearest P (at first 2.57 Å away) move about 0.25 Å outwards, and its 2 nearest As (at first 2.75 Å away) move about 0.4 Å inwards, and two As have formed a bond of 2.77 Å.", "These energies put the crystal 4 meV per atom above its competing phases of other formulas, which is within the functional's error, so it is taken as level with them, which narrows the chemical potentials' range or fixes them.", "At a charge of 0 or above, the vacancy's holes can bond the anions around it in many ways. So further starting structures brought those anions together, or moved one towards the empty site. The most promising new structures, if any, were also relaxed in r²SCAN+rVV10, and count where it finds them clearly lower. A still lower one isn't ruled out. That near the valence-band top, and at so high a charge, (+4/+3) and (+3/−2) may not lie in the gap at all, given the error of the correction for the cell's size.", "The level (+4/+3) lies inside r²SCAN's own valence band, and would leave the gap if it moved with that edge to HSE06's. At a charge of +3 and +4 it has in effect become As on Mg's site beside a vacancy of As. No barrier to that change was calculated, so a plain vacancy may persist, with other levels. Only the nearest neighbours are listed, so longer bonds may be left out.", "The remaining notes are on the crystal's structure and ground state.", "At its size, the gap in r²SCAN+rVV10 is typically 20 to 40% too narrow, by our tests, and can be under half the real one."], "on_the_method": {"known_error": "This sort of defect wasn't checked systematically, but donors' levels deeper than 0.1 eV were 0.4 eV from measured ones on average, and anion vacancies' 0.6 eV; formation energies were 0.5 eV off for Schottky and Frenkel pairs, nearly all in halides, and a like calculation of neutral oxygen vacancies was 0.8 eV off."}}, "run_times": {"this_property": ["Our DFT code, r²SCAN single point, 2 runs (10 atoms): 15 s (40 k-points) and 27 s (162 k-points) on 4 vCPUs (AMD EPYC).", "Our DFT code, r²SCAN single point with band energies, 2 runs (10 atoms, 40 k-points): 12 s (bands at 8 k-points) and 29 s (bands at 63 k-points) on 4 vCPUs (AMD EPYC).", "Our DFT code, HSE06 single point with band energies (10 atoms, 48 k-points, bands at 2 k-points): 2.2 min on 16 vCPUs (Intel Xeon).", "Our DFT code, r²SCAN single point with band energies (10 atoms, 80 k-points, bands at 4 k-points): 15 s on 4 vCPUs (Intel Xeon).", "Our DFT code, r²SCAN DFPT Γ-point phonons, permittivity and Born charges with their ground state (10 atoms, 120 k-points, further k-points of its own for the field's response): 2.9 min on 16 vCPUs (Intel Xeon).", "pydefect, finite-size charge corrections, 27 runs: 2 to 4 s each on 4 vCPUs, summing to 64 s.", "Its runs, timed or not, include those on the perfect crystal, and any on an element, but not those behind its hull of competing phases."]}}